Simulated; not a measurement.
{"material": "amorphous Ti₀.₇Mg₀.₃O₁.₇ on 4H-SiC", "family": "amorphous insulators on GaN and silicon carbide", "design": {"channel": "4H-SiC", "host": "Ti", "guest": "Mg", "share": 0.3, "nitrogen": 0}, "what": "band alignment of amorphous Ti₀.₇Mg₀.₃O₁.₇ on 4H-SiC(0001)", "method": "The line-up is the mean of 10 stacks in r²SCAN, and the insulator's edges are the median of 6 vibrating cells in dielectric-dependent PBE0. All were quenched with the learned potential PET-MAD. The channel's edges are HSE06's, with spin–orbit coupling. The code is our DFT code, but for the channel's lattice and spin–orbit shift and the permittivity, which are VASP's. The interfaces are abrupt, with no interlayer. A stack has a gap if r²SCAN gives it over 0.3 eV at its one k-point. The others are averaged in, and the barriers are unsound if they are the majority. VASP is version 6.6.1, in our patched build r9 for the channel, and our patched build r10 for the permittivity. Stacks and cells of the glass are tested by their structures, with limits of our own, and those that fail are left out of the means. A stack fails if no chain of bonds leads through its insulator, if it holds a molecule of N₂, or if it partly crystallised. A cell of the glass fails for either of the last two reasons, and also counts as partly crystallised if neighbouring cations' bond-order vectors q₆ overlap by over 0.5 on average. One with a bond between two anions is also run in r²SCAN on 2×2×2 k-points, and fails unless it has a gap of at least 0.5 eV there. Any that fail several tests are counted under only one. The method's own check against measurements was made without these tests. In 5 of the 6 cells of the glass that count, the conduction edge passes over a different number of empty levels in the snapshot than at rest, so its shift with the vibrations is partly a change of level. PET-MAD gives forces in two ways, as the gradient of its energy and by a quicker direct prediction, which needn't agree with it. The glass alone was quenched with the gradient. The stacks, and the glasses in the method's own check against measurements, were quenched with the direct forces. On average, the middles of the stacks' films are 90% as dense as the glass. The optical permittivity is from r²SCAN in VASP.", "check_against_measurements": {"summary": "Barriers for holes were compared with 18 photoemission values from three groups, mostly of simple oxides on GaN. A change of insulator within one group's values was 0.63 eV off, against 1.03 eV for predicting no change, but among the metal oxides alone it was hardly better than predicting no change. Barriers for electrons failed the same check (1.6 eV off, no better than no change), and oxynitrides, the interface's own dipole and the other properties are unchecked.", "properties": {"barrier for holes": {"bar": "missed, with an error in a change of 0.63 eV, where 0.5 was allowed and predicting no change gives 1.03", "least_change_taken_as_resolved": "0.65 eV"}}, "failed": {"barrier for electrons": "an error in a change of 1.63 eV, against a bar of 0.50 and 1.60 for predicting no change"}}, "known_limit": "Against 12 measured cases on GaN and SiC, ten of this method's conduction edges were within about 0.8 eV, as often high as low. MgO's was about 3 eV too low, and that of an oxide of Al and Ti 1.5 eV too high. So a change in the barrier for electrons between insulators was no better than predicting none.", "caveats": ["By our own rule, a cell is partly crystallised if its cations' strongest Bragg peak is over half a perfect crystal's. Glassy ones have 0.15 to 0.4 of it, and some lie between.", "The hybrid's gaps of these glasses can miss those of real films by about 2 eV either way. Silica's is 9.9 eV against a measured 8.9 (Afanas'ev and Stesmans, 2000), and MgO's barriers on GaN are 2.3 eV for holes and 0.1 for electrons, against a measured 1.2 and 2.8 (Supardan and colleagues, 2019)."], "percent_of_stacks_with_a_gap": 100.0, "channel_gap_ev": 3.137, "values": {"electron_barrier_ev": -0.282, "hole_barrier_ev": 2.138, "insulator_gap_ev": 4.992, "density_g_cm3": 3.322, "optical_permittivity": 4.204}, "standard_errors_of_sampling": {"electron_barrier_ev": 0.069, "hole_barrier_ev": 0.088, "insulator_gap_ev": 0.096, "density_g_cm3": 0.038, "optical_permittivity": 0.077}, "tests_of_the_structures": {"stacks": {"calculated": 10, "passed": 10}, "cells_of_the_glass": {"calculated": 6, "passed": 6}}, "definitions": "The barrier for holes is the channel's valence edge less the insulator's, and that for electrons is the insulator's conduction edge less the channel's. By our own rule, the glass's valence edge passes over one filled level for every 20 anions, which in oxides usually puts it 0.2 to 0.7 eV under the highest, and with nitrogen can put it further. Its conduction edge passes over up to as many empty levels that are spread over fewer than ten atoms.", "run_times": ["r²SCAN and HSE06 on the channel's crystal in our DFT code (8 atoms): 8 s on 16 vCPUs (Intel Xeon).", "melt and quench of the insulator on the channel with PET-MAD, 10 runs (280 atoms): 852 to 2,344 s each on 16 vCPUs (AMD EPYC, Intel Xeon).", "r²SCAN relaxation of the stack in our DFT code, 10 runs (376 atoms): 196 to 450 s each on 16 vCPUs (AMD EPYC, Intel Xeon).", "melt, quench and vibrations of the glass with PET-MAD, on its energy's gradient, 6 runs (108 atoms): 3,245 to 3,509 s each on 4 vCPUs (AMD EPYC).", "r²SCAN relaxation of the glass in our DFT code, 6 runs (108 atoms): 197 to 455 s each on 16 vCPUs (AMD EPYC).", "levels of the glass in our DFT code, once with HSE06 and twice with dielectric-dependent PBE0, 6 runs (108 atoms): 265 to 633 s each on 16 vCPUs (AMD EPYC, Intel Xeon)."]}